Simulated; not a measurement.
{"subject": "Diffusion of Cl in place of Si, with one Si vacancy, along the coincidence interface of Si-terminated CoSi2(111) with Si-terminated 3C-SiC(111)", "series": ["Vacancies, alone or with a guest, diffusing along the coincidence interface of Si-terminated CoSi2(111) with Si-terminated 3C-SiC(111), in which the moving element changes", "Diffusion of Cl in place of Si, with one Si vacancy, along interfaces of CoSi2 (fluorite), in which the liner or cap changes"], "method": "Plane-wave PAW r²SCAN, at a cutoff of 510 eV, with no spin–orbit coupling, zero-point energy, tunnelling or entropy. The periodic cell has 212 sites and one defect, 11.3 Å from its images. Its size is fixed, as are the atoms at its second interface, 12.5 Å away through the CoSi2 and 10.1 Å on the other side. The perfect crystal's cell has 96 sites, and meshes that are about as dense. A learned potential proposed the defect's forms and the hops between them, some of several atoms at once, from 4.5 Å into the CoSi2, where heights are negative, to 1.0 Å beyond the interface. Any Si site of the SiC in that zone counted as the wire's do. The guest wasn't tried on the other sites of the SiC or inside that, where it may lie lower. An optimiser of ours then relaxed on r²SCAN's forces the forms that might be lowest, and the forms and saddles of the lowest routes, aiming at 0.03 eV/Å, on 4 k-points and with a Gaussian smearing of 0.25 eV. Those runs had no spin. It passed by those of the host's hops that the potential, corrected by the case's DFT results, put about 0.3 eV or more under their route's top. For some lesser hop it found only a path that stays under the route's top, and no saddle. Hops in which atoms pass from site to site in a ring round the cell, or that take an antisite about half its width from the rest of the defect, were left out. Each relaxed hop was traced from end to end, in steps that move no atom by more than about 1 Å, so a short one may have no points but its ends and its top. No frequencies were calculated. Each energy is a single point on 25 k-points, with a search for lower electronic states, extrapolated from a smearing of 0.15 eV. There the program solves a few k-points and interpolates to the rest, and the search's trials take a coarser mesh. The other methods are such single points on r²SCAN's deciding structures, on 25 k-points, scaled to their own volume of CoSi2: PBEsol (390 eV, lengths × 0.9993) and RPBE (390 eV, lengths × 1.0144). Lengths, charges and moments are r²SCAN's. A route is a chain of hops that carries Cl on without end, at least partly along the named direction, and its migration barrier is its highest point over that defect's lowest form. A guest and its vacancy or extra atom travel together, within about half the cell's width, so routes on which they part are left out. Of the host's atoms only Si was sent from site to site, so forms and routes with antisites weren't sought, though any that turned up count. They could raise or lower the barrier. Each migration barrier counts from the lowest state in its own cell, so where the interface binds the mover it can have a higher one than the crystal and still carry more.", "known_errors": "In random cases without a gap, a second search, twice as hard and on another potential, changed the easiest direction's value by 0.03 eV on average (2% of the mean value), and by over 0.1 eV in 4 of 32, and the other direction's by 0.02 eV on average (1% of the mean value), and by over 0.1 eV in 3 of 32. In tests, mostly of metals' grain boundaries, a new search in a cell of about twice the area changed the easiest direction's value by 0.15 eV on average (8% of the mean value), and by over 0.1 eV in 7 of 12, and the other direction's by 0.13 eV on average (6% of the mean value), and by over 0.1 eV in 3 of 11. One ordered boundary or interface at 0 K isn't a real one, which is more disordered and has many routes. ", "lab_check": "This sort missed its lab check, of activation energies along wires' interfaces. Differences between liners or caps were off by 0.39 eV, or 128% of their measured size. Real liners and caps are often amorphous, and ours are crystals.", "clean_interface": {"method": "r²SCAN", "surface_cells_of_wire_and_partner": [9, 13], "angle_between_their_shortest_lattice_vectors_deg": 13.9, "wire_strain_percent": 0, "partner_principal_strains_percent": [1.5, 1.5], "wire_thickness_A": 12.5, "partner_thickness_A": 10.2, "wire_atoms_in_a_full_layer": 27, "wire_atoms_added_at_the_interface": 0, "wires_outer_layers": [{"atoms": 27, "spacing_from_the_partners_first_layer_A": 2.81}], "pairs_across_the_interface": {"Co-C": {"shortest_A": 3.48}, "Co-Si": {"shortest_A": 2.53, "within_2.84_A": {"pairs_per_nm2": 5.4, "mean_A": 2.58}}, "Si-C": {"shortest_A": 2.94}, "Si-Si": {"shortest_A": 2.36, "within_2.66_A": {"pairs_per_nm2": 8.2, "mean_A": 2.46}}}, "a_layer_of_the_wire": "It has 3 planes, over which its values are means. The outermost plane is 2.18 Å from the partner's first layer.", "work_of_separation_J_m2": 2.98, "work_of_parting_one_layer_within_the_wire_J_m2": 3.09, "found_by": "learned potentials' searches over translations and the number of the wire's formula units, with the lowest forms relaxed in r²SCAN. The orientation and termination were chosen, and the interface was kept sharp."}, "in_the_perfect_crystal": [{"defect": "Cl in place of Si, with one Si vacancy", "searched": {"PET-MAD": {"starts": 99, "forms": 7, "paths": 13}, "r²SCAN": {"forms": 2, "paths": 2}}, "forms": [{"form": "A", "Cl": {"neighbours_A": {"Co": [2.23, 2.23, 2.28, 2.29]}, "next_atom_beyond_those_A": 2.8, "Voronoi_volume_A3": 15.2, "from_the_nearest_Si_site_A": 0.17, "Bader_charge_e": -0.57}, "emptiest_Si_site_before_it_was_emptied": {"neighbours_A": {"Co": [2.3, 2.3, 2.3, 2.3], "Si": [2.66, 2.66, 2.66, 2.66, 2.66, 2.66]}, "next_atom_beyond_those_A": 3.76, "Voronoi_volume_A3": 13.5}, "nearest_atom_to_that_site_now_A": 2.15, "Cl_to_that_A": 2.49, "over_the_lowest_form_eV": {"r²SCAN": 0.0}}, {"form": "B", "Cl": {"neighbours_A": {"Co": [2.25, 2.25, 2.26, 2.29], "Si": [2.78, 2.78, 2.79, 2.79, 2.82, 2.82]}, "next_atom_beyond_those_A": 3.69, "Voronoi_volume_A3": 14.3, "from_the_nearest_Si_site_A": 0.04, "Bader_charge_e": -0.56}, "emptiest_Si_site_before_it_was_emptied": {"neighbours_A": {"Co": [2.3, 2.3, 2.3, 2.3], "Si": [2.66, 2.66, 2.66, 2.66, 2.66, 2.66]}, "next_atom_beyond_those_A": 3.76, "Voronoi_volume_A3": 13.5}, "nearest_atom_to_that_site_now_A": 2.15, "Cl_to_that_A": 3.72, "over_the_lowest_form_eV": {"r²SCAN": 0.71}}], "main_hops": [{"hop": 1, "between_forms": ["A", "A"], "atoms_that_move_A": [["Cl", 2.32]], "Cl_at_the_top": {"neighbours_A": {"Co": [2.13, 2.14]}, "next_atom_beyond_those_A": 2.81, "Voronoi_volume_A3": 17.0, "Bader_charge_e": -0.58}, "top_over_its_two_ends_eV": {"r²SCAN": [1.04, 1.04]}, "top_over_the_lowest_form_eV": {"r²SCAN": 1.04}}, {"hop": 2, "between_forms": ["A", "B"], "atoms_that_move_A": [["Si", 2.77]], "Si_at_the_top": {"neighbours_A": {"Co": [2.13, 2.17]}, "next_atom_beyond_those_A": 2.52, "Voronoi_volume_A3": 15.4, "Bader_charge_e": 0.69}, "top_over_its_two_ends_eV": {"r²SCAN": [1.94, 1.23]}, "top_over_the_lowest_form_eV": {"r²SCAN": 1.94}}], "lowest_route_in_any_direction": {"hops_in_a_repeat": 6, "repeat_A": 3.76, "highest_hop": 2, "migration_barrier_eV": {"r²SCAN": 1.94, "PBEsol": 1.72, "RPBE": 1.61}}}], "at_the_interface": [{"defect": "Cl in place of Si, with one Si vacancy", "searched": {"PET-MAD": {"starts": 614, "forms": 288, "paths": 402}, "r²SCAN": {"forms": 45, "paths": 19, "further_tops_looked_at": 34}}, "forms": [{"form": "A", "Cl": {"height_A": -0.9, "neighbours_A": {"Si": [2.24], "Co": [2.27, 2.34, 2.42]}, "next_atom_beyond_those_A": 3.02, "Voronoi_volume_A3": 17.2, "from_the_nearest_Si_site_A": 0.33, "Bader_charge_e": -0.76}, "emptiest_Si_site_before_it_was_emptied": {"height_A": -2.48, "neighbours_A": {"Co": [2.27, 2.28, 2.32, 2.41], "Si": [2.49, 2.52, 2.58, 2.62, 2.69, 2.76]}, "next_atom_beyond_those_A": 3.71, "Voronoi_volume_A3": 13.0}, "nearest_atom_to_that_site_now_A": 1.76, "Cl_to_that_A": 2.54, "host_atoms_well_off_their_sites": 1, "over_the_lowest_form_eV": {"r²SCAN": 0.0}}, {"form": "B", "Cl": {"height_A": -0.78, "neighbours_A": {"Co": [2.23, 2.29, 2.34], "Si": [2.38, 2.59]}, "next_atom_beyond_those_A": 2.85, "Voronoi_volume_A3": 14.5, "from_the_nearest_Si_site_A": 0.55, "Bader_charge_e": -0.72}, "emptiest_Si_site_before_it_was_emptied": {"height_A": -1.1, "neighbours_A": {"Co": [2.18, 2.19, 2.19]}, "next_atom_beyond_those_A": 2.52, "Voronoi_volume_A3": 13.2}, "nearest_atom_to_that_site_now_A": 1.99, "Cl_to_that_A": 4.0, "over_the_lowest_form_eV": {"r²SCAN": 1.63}}, {"form": "C", "Cl": {"height_A": -0.74, "neighbours_A": {"Co": [2.16, 2.32], "Si": [2.22]}, "next_atom_beyond_those_A": 2.63, "Voronoi_volume_A3": 15.8, "from_the_nearest_Si_site_A": 0.82, "Bader_charge_e": -0.76}, "emptiest_Si_site_before_it_was_emptied": {"height_A": -1.1, "neighbours_A": {"Co": [2.18, 2.19, 2.19]}, "next_atom_beyond_those_A": 2.52, "Voronoi_volume_A3": 13.2}, "nearest_atom_to_that_site_now_A": 1.91, "Cl_to_that_A": 3.09, "over_the_lowest_form_eV": {"r²SCAN": 1.91}}], "main_hops": [{"hop": 1, "between_forms": ["B", "C"], "atoms_that_move_A": [["Cl", 3.29]], "Cl_at_the_top": {"height_A": -0.54, "neighbours_A": {"Si": [2.04], "Co": [2.06]}, "next_atom_beyond_those_A": 2.56, "Voronoi_volume_A3": 17.5, "Bader_charge_e": -0.82}, "top_over_its_two_ends_eV": {"r²SCAN": [1.53, 1.24]}, "top_over_the_lowest_form_eV": {"r²SCAN": 3.15}}], "lowest_route_along_[-101]": {"hops_in_a_repeat": 39, "repeat_A": {"[-101]": 5.64, "[1-21]": 9.76}, "highest_hop": 1, "migration_barrier_eV": {"r²SCAN": 3.15, "PBEsol": 2.98, "RPBE": 2.71}}, "lowest_route_along_[1-21]": {"hops_in_a_repeat": 39, "repeat_A": {"[-101]": 5.64, "[1-21]": 9.76}, "highest_hop": 1, "migration_barrier_eV": {"r²SCAN": 3.15, "PBEsol": 2.98, "RPBE": 2.71}}}], "result": {"in the perfect crystal": {"migration_barrier_eV": {"r²SCAN": 1.94, "PBEsol": 1.72, "RPBE": 1.61}}, "along [-101]": {"migration_barrier_eV": {"r²SCAN": 3.15, "PBEsol": 2.98, "RPBE": 2.71}}, "along [1-21]": {"migration_barrier_eV": {"r²SCAN": 3.15, "PBEsol": 2.98, "RPBE": 2.71}}, "segregation_energy_eV_negative_if_bound": {"r²SCAN": -2.31, "PBEsol": -2.05, "RPBE": -2.07}, "easiest_top_over_the_lowest_state_in_the_perfect_crystal_eV": {"r²SCAN": 0.84, "PBEsol": 0.93, "RPBE": 0.63}, "easiest_direction_less_the_perfect_crystal_eV": {"r²SCAN": 1.21, "PBEsol": 1.26, "RPBE": 1.1}, "agreement": "The methods agree on the sign. In r²SCAN, PBEsol and RPBE the migration barrier is higher along the interface. They span 0.16 eV, or 13% of the largest.", "with_the_segregation_energy_counted": {"about": "That difference plus the segregation energy is the change in the activation energy of the flux that this defect carries, while it's dilute and in equilibrium with the perfect crystal. A strongly bound one soon fills its sites, and then gains less. Another defect may carry more.", "easiest_direction_less_the_perfect_crystal_eV": {"r²SCAN": -1.1, "PBEsol": -0.79, "RPBE": -0.98}, "agreement": "The methods agree on the sign. In r²SCAN, PBEsol and RPBE that flux has a lower activation energy along the interface. They span 0.31 eV, or 28% of the largest."}, "log10_rates": {"about": "The common logarithm of (kT/h) exp(−E/kT), per second, with that migration barrier as E. The prefactor is assumed, and entropies and correlation are left out, so it may be off by a few powers of ten. It's for a defect that is already there.", "at_100_C": {"easiest direction": {"r²SCAN": -29.7, "PBEsol": -27.4, "RPBE": -23.7, "spread": 6.0}, "perfect crystal": {"r²SCAN": -13.3, "PBEsol": -10.3, "RPBE": -8.9, "spread": 4.4}}, "at_400_C": {"easiest direction": {"r²SCAN": -10.4, "PBEsol": -9.2, "RPBE": -7.1, "spread": 3.3}, "perfect crystal": {"r²SCAN": -1.4, "PBEsol": 0.3, "RPBE": 1.1, "spread": 2.5}}}}, "structures": {"of": "Cl in place of Si, with one Si vacancy, at the interface, relaxed in r²SCAN", "cell_A": [[11.2757, 0.0, 0.0], [-5.6379, 9.765, 0.0], [0.0, 0.0, 22.6216]], "interface_at_z_A": 11.31, "symbols": "Co Co Co Co Co Co Co Co Co C C C C C C C C C C C C C Si Si Si Si Si Si Si Si Si Si Si Si Si Si Si Si Si Si Si Si Si Si Si Si Si Si Si Si Si Si Si Co Co Co Co Co Co Co Co Co Co Co Co Co Co Co Co Co Co Co Co Co Co Co Co Co Co Co C C C C C C C C C C C C C C C C C C C C C C C C C C C C C C C C C C C C C C C Si Si Si Si Si Si Si Si Si Si Si Si Si Si Si Si Si Si Si Si Si Si Si Si Si Si Si Si Si Si Si Si Si Si Si Si Si Si Si Si Si Si Si Si Si Si Si Si Si Si Si Si Si Si Si Si Si Si Si Si Si Si Si Si Si Si Si Si Si Si Si Si Si Si Si Si Si Si Si Si Si Si Si Si Si Si Si Si Si Si Si Cl", "lowest_form_A": [[3.52, 9.18, 0.22], [7.62, 2.18, 0.18], [5.58, 5.51, 0.18], [-4.07, 8.22, 0.22], [0.56, 2.13, 0.22], [-1.73, 5.23, 0.85], [-0.24, 8.65, 0.85], [3.72, 2.08, 0.18], [1.98, 5.65, 0.85], [-0.99, 3.49, 20.52], [1.18, 1.27, 20.56], [2.13, 4.2, 20.49], [-2.11, 8.88, 20.52], [4.35, 2.07, 20.63], [5.26, 4.96, 20.63], [0.0, 6.51, 20.6], [0.94, 9.51, 20.49], [7.31, 2.73, 20.63], [-3.06, 5.83, 20.49], [3.12, 7.15, 20.52], [9.59, 0.39, 20.56], [6.15, 8.11, 20.56], [0.0, 0.0, 22.28], [-1.45, 3.33, 22.35], [-3.43, 6.1, 22.3], [-2.02, 9.36, 22.35], [2.08, 3.74, 22.3], [0.0, 6.51, 22.53], [1.36, 9.69, 22.3], [5.64, 3.26, 22.18], [3.49, 6.84, 22.35], [9.61, 1.35, 1.14], [7.44, 4.28, 1.16], [5.31, 7.64, 1.14], [2.0, 0.78, 1.14], [0.26, 4.25, 1.18], [-2.08, 7.42, 1.18], [5.62, 1.18, 1.16], [3.86, 4.31, 1.16], [1.83, 7.86, 1.18], [9.04, 2.17, 20.0], [0.0, 0.0, 19.83], [0.77, 2.98, 19.95], [-3.44, 7.62, 19.95], [3.0, 0.85, 20.0], [3.9, 3.78, 19.94], [-1.33, 5.28, 19.96], [-0.4, 8.28, 19.96], [6.06, 1.49, 19.94], [6.96, 4.5, 19.94], [1.74, 5.97, 19.96], [2.68, 8.94, 19.95], [4.88, 6.74, 20.0], [5.53, 7.69, 3.39], [9.47, 1.28, 3.41], [7.51, 4.44, 3.41], [-1.86, 7.78, 3.44], [1.94, 1.06, 3.4], [0.01, 4.44, 3.43], [1.91, 7.78, 3.54], [5.69, 1.3, 3.49], [3.78, 4.41, 3.42], [-3.74, 6.65, 6.52], [0.01, 0.19, 6.54], [-1.8, 3.43, 6.55], [0.01, 6.68, 6.6], [-1.88, 9.91, 6.56], [1.92, 3.42, 6.53], [3.75, 6.71, 6.56], [1.87, 9.98, 6.63], [5.66, 3.5, 6.6], [-1.82, 5.5, 9.74], [-4.0, 8.7, 9.59], [0.27, 2.38, 9.8], [1.92, 5.68, 9.78], [-0.25, 8.74, 9.88], [3.97, 2.34, 9.44], [5.56, 6.08, 9.78], [3.35, 9.22, 9.49], [7.56, 2.34, 9.4], [-2.14, 8.77, 13.06], [0.01, 6.47, 12.93], [0.89, 9.46, 13.03], [2.12, 4.15, 12.97], [3.08, 7.15, 12.94], [9.53, 0.38, 13.08], [4.32, 1.96, 13.04], [5.24, 4.93, 13.09], [6.14, 7.9, 13.12], [1.22, 1.16, 13.06], [7.37, 2.67, 13.07], [-3.02, 5.72, 13.06], [-0.92, 3.46, 13.01], [-1.71, 6.98, 15.53], [0.42, 4.73, 15.51], [1.32, 7.7, 15.51], [2.58, 2.47, 15.54], [3.46, 5.46, 15.53], [4.35, 8.43, 15.54], [4.78, 0.22, 15.56], [5.64, 3.21, 15.57], [6.53, 6.2, 15.59], [-3.89, 9.24, 15.55], [7.8, 0.94, 15.57], [8.68, 3.96, 15.56], [-0.47, 1.72, 15.54], [-1.3, 5.25, 18.06], [0.82, 2.99, 18.04], [1.73, 5.98, 18.06], [3.02, 0.78, 18.08], [3.91, 3.75, 18.05], [4.82, 6.73, 18.08], [-0.42, 8.24, 18.06], [6.06, 1.48, 18.07], [6.95, 4.47, 18.07], [-3.44, 7.53, 18.05], [2.62, 8.95, 18.05], [9.08, 2.19, 18.09], [-0.0, -0.02, 17.97], [-3.85, 8.63, 2.62], [0.15, 2.23, 2.64], [-1.89, 5.59, 2.99], [0.06, 8.9, 2.98], [3.76, 2.23, 2.61], [1.9, 5.58, 3.01], [3.71, 8.91, 2.63], [7.56, 2.25, 2.6], [5.64, 5.52, 2.6], [0.01, 0.1, 4.22], [9.4, 3.39, 4.28], [7.45, 6.65, 4.24], [3.82, 0.17, 4.31], [1.92, 3.3, 4.23], [0.01, 6.66, 4.33], [7.58, 0.22, 4.32], [5.65, 3.43, 4.3], [3.77, 6.61, 4.3], [-1.86, 7.76, 5.78], [1.89, 1.23, 5.74], [0.06, 4.51, 5.76], [1.87, 7.8, 5.85], [5.65, 1.28, 5.81], [3.78, 4.54, 5.76], [5.62, 7.77, 5.73], [9.43, 1.27, 5.74], [7.56, 4.5, 5.74], [-3.79, 8.82, 7.29], [0.08, 2.37, 7.36], [-1.85, 5.58, 7.34], [0.02, 8.86, 7.44], [3.78, 2.33, 7.23], [1.9, 5.6, 7.38], [3.75, 8.9, 7.26], [7.57, 2.4, 7.21], [5.61, 5.72, 7.34], [-0.05, 6.69, 8.87], [-2.02, 9.76, 8.79], [2.05, 3.46, 8.83], [3.66, 6.92, 8.83], [5.68, 3.8, 8.83], [7.58, 6.58, 8.78], [-0.05, 0.3, 8.8], [-1.79, 3.43, 8.81], [-2.12, 7.64, 10.31], [2.13, 1.16, 10.23], [0.09, 4.53, 10.18], [1.76, 7.85, 10.15], [3.84, 4.55, 10.23], [5.18, 8.3, 10.39], [9.5, 1.52, 10.25], [7.46, 4.51, 10.24], [-3.41, 7.5, 12.46], [-1.34, 5.23, 12.3], [-0.42, 8.24, 12.3], [0.76, 2.88, 12.29], [1.74, 5.9, 12.22], [2.63, 8.93, 12.37], [2.96, 0.72, 12.45], [3.9, 3.73, 12.45], [4.88, 6.66, 12.36], [-0.03, -0.18, 12.47], [6.06, 1.43, 12.63], [6.97, 4.45, 12.49], [9.11, 2.14, 12.47], [-3.02, 5.72, 14.95], [-0.88, 3.47, 14.9], [0.0, 6.47, 14.85], [1.26, 1.21, 14.94], [2.14, 4.21, 14.88], [3.06, 7.19, 14.87], [-2.15, 8.74, 14.94], [4.32, 1.97, 14.96], [5.22, 4.96, 14.97], [6.11, 7.94, 14.98], [0.87, 9.45, 14.94], [7.38, 2.7, 14.98], [9.53, 0.42, 14.96], [8.68, 3.96, 17.46], [-0.46, 1.73, 17.42], [0.42, 4.74, 17.42], [-3.89, 9.26, 17.43], [2.57, 2.5, 17.44], [3.48, 5.49, 17.44], [-1.71, 7.0, 17.43], [4.76, 0.24, 17.46], [5.64, 3.23, 17.45], [6.54, 6.24, 17.47], [1.31, 7.72, 17.42], [7.8, 0.94, 17.46], [4.35, 8.46, 17.42], [5.87, 1.2, 10.41]], "top_of_the_easiest_route_A": [[3.52, 9.18, 0.22], [7.62, 2.18, 0.18], [5.58, 5.51, 0.18], [-4.07, 8.22, 0.22], [0.56, 2.13, 0.22], [-1.73, 5.23, 0.85], [-0.24, 8.65, 0.85], [3.72, 2.08, 0.18], [1.98, 5.65, 0.85], [-0.99, 3.49, 20.52], [1.18, 1.27, 20.56], [2.13, 4.2, 20.49], [-2.11, 8.88, 20.52], [4.35, 2.07, 20.63], [5.26, 4.96, 20.63], [0.0, 6.51, 20.6], [0.94, 9.51, 20.49], [7.31, 2.73, 20.63], [-3.06, 5.83, 20.49], [3.12, 7.15, 20.52], [9.59, 0.39, 20.56], [6.15, 8.11, 20.56], [0.0, 0.0, 22.28], [-1.45, 3.33, 22.35], [-3.43, 6.1, 22.3], [-2.02, 9.36, 22.35], [2.08, 3.74, 22.3], [0.0, 6.51, 22.53], [1.36, 9.69, 22.3], [5.64, 3.26, 22.18], [3.49, 6.84, 22.35], [9.61, 1.35, 1.14], [7.44, 4.28, 1.16], [5.31, 7.64, 1.14], [2.0, 0.78, 1.14], [0.26, 4.25, 1.18], [-2.08, 7.42, 1.18], [5.62, 1.18, 1.16], [3.86, 4.31, 1.16], [1.83, 7.86, 1.18], [9.04, 2.17, 20.0], [0.0, 0.0, 19.83], [0.77, 2.98, 19.95], [-3.44, 7.62, 19.95], [3.0, 0.85, 20.0], [3.9, 3.78, 19.94], [-1.33, 5.28, 19.96], [-0.4, 8.28, 19.96], [6.06, 1.49, 19.94], [6.96, 4.5, 19.94], [1.74, 5.97, 19.96], [2.68, 8.94, 19.95], [4.88, 6.74, 20.0], [5.45, 7.62, 3.39], [9.45, 1.22, 3.44], [7.42, 4.34, 3.44], [-1.92, 7.67, 3.42], [1.9, 0.96, 3.41], [-0.1, 4.28, 3.44], [1.93, 7.58, 3.41], [5.65, 1.13, 3.44], [3.74, 4.29, 3.44], [-3.86, 6.58, 6.41], [-0.08, -0.01, 6.67], [-1.92, 3.34, 6.7], [-0.0, 6.55, 6.4], [-1.95, 9.73, 6.57], [1.8, 3.22, 6.53], [3.67, 6.51, 6.6], [1.84, 9.75, 6.54], [5.58, 3.24, 6.54], [-1.92, 5.04, 9.01], [-3.85, 8.39, 9.85], [0.12, 2.09, 9.9], [1.76, 5.38, 9.68], [-0.18, 8.53, 9.76], [3.66, 2.02, 9.46], [5.53, 5.36, 9.39], [3.54, 8.7, 9.89], [7.43, 2.0, 9.54], [-2.1, 8.8, 12.96], [0.06, 6.53, 13.08], [0.98, 9.5, 13.01], [2.15, 4.21, 12.99], [3.1, 7.21, 13.04], [9.6, 0.46, 13.14], [4.36, 2.02, 13.06], [5.27, 5.0, 13.05], [6.13, 8.04, 13.11], [1.33, 1.27, 13.14], [7.39, 2.73, 13.07], [-3.04, 5.81, 13.06], [-0.88, 3.48, 13.04], [-1.7, 7.02, 15.54], [0.45, 4.76, 15.55], [1.35, 7.76, 15.56], [2.62, 2.52, 15.57], [3.49, 5.49, 15.54], [4.37, 8.48, 15.57], [4.81, 0.25, 15.54], [5.66, 3.25, 15.57], [6.53, 6.26, 15.58], [-3.85, 9.27, 15.56], [7.83, 0.99, 15.58], [8.69, 4.01, 15.56], [-0.42, 1.75, 15.58], [-1.29, 5.27, 18.06], [0.84, 3.01, 18.06], [1.75, 6.0, 18.06], [3.04, 0.8, 18.08], [3.93, 3.77, 18.07], [4.83, 6.75, 18.09], [-0.41, 8.26, 18.06], [6.07, 1.5, 18.06], [6.96, 4.49, 18.07], [-3.43, 7.54, 18.06], [2.64, 8.98, 18.06], [9.09, 2.22, 18.09], [0.02, -0.0, 17.98], [-3.91, 8.56, 2.6], [0.14, 2.13, 2.61], [-1.98, 5.47, 2.98], [0.04, 8.72, 2.98], [3.72, 2.13, 2.61], [1.82, 5.34, 2.98], [3.69, 8.87, 2.6], [7.53, 2.18, 2.61], [5.58, 5.45, 2.61], [-0.04, 0.0, 4.3], [9.3, 3.28, 4.36], [7.37, 6.56, 4.17], [3.76, 0.05, 4.29], [1.86, 3.15, 4.25], [-0.02, 6.52, 4.2], [7.57, 0.06, 4.26], [5.59, 3.25, 4.26], [3.73, 6.45, 4.31], [-1.94, 7.66, 5.68], [1.8, 1.02, 5.76], [-0.02, 4.33, 5.74], [1.88, 7.62, 5.72], [5.58, 1.07, 5.77], [3.7, 4.32, 5.77], [5.51, 7.64, 5.73], [9.37, 1.12, 5.8], [7.42, 4.34, 5.75], [-3.84, 8.64, 7.41], [-0.01, 2.13, 7.44], [-1.95, 5.58, 6.95], [-0.08, 8.67, 7.32], [3.68, 2.14, 7.26], [1.81, 5.38, 7.33], [3.68, 8.66, 7.45], [7.46, 2.14, 7.29], [5.59, 5.45, 7.2], [-0.02, 6.5, 8.59], [-2.0, 9.55, 8.86], [1.8, 3.22, 8.85], [3.6, 6.5, 8.87], [7.34, -0.14, 8.84], [5.55, 3.13, 8.82], [7.49, 6.4, 8.72], [-0.06, -0.1, 9.01], [-1.87, 2.9, 8.91], [1.96, 0.85, 10.3], [1.69, 7.5, 10.27], [5.54, 1.0, 10.18], [3.7, 4.19, 10.14], [5.44, 7.42, 10.27], [9.36, 1.11, 10.4], [7.38, 4.24, 10.05], [-3.46, 7.63, 12.25], [-1.29, 5.27, 12.74], [-0.33, 8.31, 12.27], [0.81, 2.92, 12.27], [1.77, 5.98, 12.37], [2.75, 8.95, 12.34], [3.04, 0.8, 12.46], [3.93, 3.78, 12.44], [4.87, 6.77, 12.48], [0.06, 0.02, 12.62], [6.1, 1.47, 12.45], [7.02, 4.49, 12.43], [9.11, 2.18, 12.49], [-3.03, 5.79, 14.96], [-0.85, 3.49, 14.96], [0.05, 6.54, 14.95], [1.33, 1.26, 15.0], [2.17, 4.24, 14.91], [3.07, 7.24, 14.93], [-2.12, 8.77, 14.88], [4.36, 2.01, 14.95], [5.24, 5.0, 14.95], [6.12, 8.02, 14.98], [0.92, 9.5, 14.91], [7.39, 2.74, 14.96], [9.57, 0.47, 15.0], [8.69, 3.99, 17.46], [-0.44, 1.75, 17.45], [0.44, 4.76, 17.44], [-3.86, 9.28, 17.43], [2.6, 2.53, 17.46], [3.5, 5.51, 17.45], [-1.71, 7.02, 17.44], [4.78, 0.25, 17.44], [5.66, 3.25, 17.45], [6.55, 6.26, 17.47], [1.33, 7.75, 17.45], [7.81, 0.97, 17.46], [4.36, 8.48, 17.44], [-1.14, 5.78, 10.77]]}, "run_times": ["search for forms and paths on the learned potential PET-MAD, 2 runs (211 atoms): 169 to 9,409 s each on 16 vCPUs (AMD EPYC).", "r²SCAN relaxations of forms, paths and saddles in the DFT code, 25 runs (211 atoms): 12 to 384 s each on one H100.", "force constants on the learned potential PET-MAD, from which DFT's optimiser starts, 18 runs (211 atoms): 76 to 638 s each on 8 vCPUs (AMD EPYC, Intel Xeon).", "search for forms and paths on the learned potential PET-MAD, 22 runs (95 to 211 atoms): 2 to 2,782 s each on 8 vCPUs (AMD EPYC, Intel Xeon).", "r²SCAN single point, with a search for lower electronic states, in the DFT code, 4 runs (211 atoms): 43 to 53 s each on one H100.", "PBEsol stresses of the perfect crystal, for its lattice, in the DFT code (3 atoms): 6 s on 16 vCPUs (AMD EPYC).", "PBEsol single point, with a search for lower electronic states, in the DFT code, 2 runs (211 atoms): 21 to 22 s each on one H100.", "RPBE stresses of the perfect crystal, for its lattice, in the DFT code (3 atoms): 6 s on 16 vCPUs (AMD EPYC).", "RPBE single point, with a search for lower electronic states, in the DFT code, 2 runs (211 atoms): 22 to 25 s each on one H100.", "r²SCAN single point, with a search for lower electronic states, in the DFT code (212 atoms): 608 s on 16 vCPUs (AMD EPYC).", "PBEsol single point, with a search for lower electronic states, in the DFT code (212 atoms): 225 s on 16 vCPUs (AMD EPYC).", "RPBE single point, with a search for lower electronic states, in the DFT code (212 atoms): 487 s on 16 vCPUs (Intel Xeon).", "r²SCAN relaxations of forms, paths and saddles in the DFT code, 3 runs (95 atoms): 232 to 716 s each on 8 vCPUs (AMD EPYC, Intel Xeon).", "r²SCAN single point, with a search for lower electronic states, in the DFT code, 5 runs (95 to 96 atoms): 340 to 510 s each on 8 vCPUs (AMD EPYC).", "PBEsol single point, with a search for lower electronic states, in the DFT code, 3 runs (95 to 96 atoms): 139 to 158 s each on 8 vCPUs (AMD EPYC).", "RPBE single point, with a search for lower electronic states, in the DFT code, 3 runs (95 to 96 atoms): 137 to 169 s each on 8 vCPUs (AMD EPYC)."]}